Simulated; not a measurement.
{"formula": "Ba2IrAu", "space_group": "P2_1/m", "property": "optical response and colour of a metal", "method": {"name": "r²SCAN", "program": "dft", "known_error": "In our tests on 21 metals, its reflectance near 633 nm missed the measured one by 4 percentage points in the median, but by 19 to 28 in copper, TiN and AuAl₂, and in an earlier test by 38 in VN."}, "notes": ["The spectrum is that of independent particles, without local fields or spin–orbit coupling. The free electrons' damping isn't calculated, but taken as 0.1 eV. The transitions between bands are smeared by 0.1 eV, and their lifetimes, which would smooth peaks and dips, are left out.", "A reflectance is a flat surface's at normal incidence, and the colour is that of its mirror reflection in daylight. They and ε are means over polarisations. The film is free-standing and has that mean ε, and the sunlight is AM1.5G. The sphere is far smaller than the wavelength, and a value for a range is a mean over photon energy.", "r²SCAN puts the filled d bands of Au too high, so any transitions from them begin too low, in a true metal by some tenths of an eV.", "The lowest plasmon is taken as the first energy at which ε₁ rises through zero with an ε₂ under 2, or under 5 if that zero is sharp. The strongest peak of energy loss can lie far higher. Over 8 eV ε₁ often grazes zero, so the plasmon can be many eV wide, and another zero could have counted. Its energy hasn't been tested against measurement."], "values": {"unscreened_plasma_energy_of_free_electrons_eV": 2.53, "least_unscreened_plasma_energy_over_polarisations_eV": 2.14, "polarisation_of_plasmon_and_onset": "in the direction in which the crystal conducts best", "lowest_plasmon_eV": 8.32, "interband_onset_eV": null, "reflectance_percent": {"450 nm": 42, "550 nm": 40, "633 nm": 40, "650 nm": 40}, "permittivity_at_633_nm": {"ε1": 3.6, "ε2": 12}, "interband_ε2": {"0.5 eV": 34, "0.75 eV": 22, "1 eV": 19, "1.25 eV": 16, "1.5 eV": 13, "2 eV": 12, "3 eV": 8.9, "5 eV": 5.9}, "colour_CIELAB": {"L*": 70, "a*": 0, "b*": -2, "C*": 2}, "sunlight_absorbed_by_an_opaque_piece_percent": 55, "daylight_through_a_10_nm_film_percent": 35, "width_of_hyperbolic_range_eV": 0.0, "absorption_of_a_small_sphere_in_water_um2_per_um3": {"400 to 700 nm": 18, "700 to 1350 nm": 8.8}, "mean_interband_ε2_from_800_to_2500_nm": 20}, "structure": {"cell": {"a": 6.341, "b": 4.643, "c": 8.856, "beta": 92.25}, "sites": [["Ba", "2e", 0.1173, 0.25, 0.1738], ["Ba", "2e", 0.3831, 0.25, 0.6849], ["Ir", "2e", 0.5556, 0.25, 0.0178], ["Au", "2e", 0.8741, 0.25, 0.5424]], "relaxed_in": "r²SCAN", "starting_structure": "a calculated one from the Open Quantum Materials Database"}, "ground_state": {"method": "r²SCAN", "program": "dft", "energy_above_hull_meV_per_atom": 37, "magnetic_order": "none"}, "notes_on_the_results": {"notes": ["The free electrons' plasma energy is 2.53 eV (3.0 along b, 2.4 at 40° from a and 2.1 at 42° from c). The plasmon is given for light polarised in the direction in which the crystal conducts best. That polarisation's ε₁ first rises through zero at 1.17 eV, but with an ε₂ of 24 that is too damped to count as a plasmon. The lowest zero that is sharp, or has little loss, is the plasmon at 8.32 eV.", "Up to 8 eV, the mean ε₂ of the transitions between bands has a local peak of 6.8 at 4.6 eV. For light polarised in the direction in which the crystal conducts best, the ε₂ of the transitions between bands is already over 1 at 0.3 eV, the lowest energy that is looked at, so no onset is given. A clear window, in which it stays under 1 just above the plasmon, is looked for only where the plasmon lies under 5 eV.", "At 633 nm, by axis, ε is 2.5 + 16i along b, 2.8 + 8.6i at 19° from c and 5.5 + 11i at 21° from a. Depending on the polarisation, the reflectance runs from 33 to 47%, a contrast of 14 points.", "The absorption of a small sphere of it in water has no strong, clear peak between 0.5 and 5 eV, but rises to 79 μm² per μm³ by 5 eV. The sphere's plasmon needs ε₁ near −3.5 and a small ε₂.", "From 2.46 eV to 5.35 eV, ε₁ is negative for one polarisation and positive for another, and that is the widest of several such stretches. But to count as hyperbolic it has to be larger in size than ε₂ in both, and no such range is 0.05 eV wide. Within that stretch it comes nearest at 4.18 eV, where ε is −2.6 + 4.6i along b and 3.0 + 5.4i at 24° from c."]}, "run_times": {"this_property": ["r²SCAN single point with independent-particle optics (8 atoms, 240 k-points, 100 empty bands, k·p interpolation between the k-points): 89 min on 4 vCPUs (AMD EPYC)."]}}